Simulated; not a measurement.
{"formula": "HfTiO4", "space_group": "P2/c", "property": "point defect", "of": {"defect": "Nb on Hf's site"}, "method": {"name": "DD-RSH-CAM supercell at one k-point, with the atoms held where r²SCAN left them after a search in PBEsol, and corrected for its size", "program": "VASP 6.6.1, with our DFT code for the band gap and the permittivities, and pydefect 0.10.1 for the correction", "known_error": "Seventeen donors' levels were 0.19 eV from measured ones on average, but the six deeper than 0.1 eV were 0.4 off and the worst 1.7."}, "notes": ["Charges from +1 to −1 were calculated, in a supercell of 96 atoms whose images lie 10.3 Å apart. There, at one mean-value k-point, away from Γ, VASP relaxed ten defect structures with PBEsol, and then, with r²SCAN, the best at each charge that the defect held. A relaxation stops, often at its first step in the second functional, once it is predicted to gain under 4 meV more in the first or 8 meV in the second, and that gain is counted. One that runs out of steps may have up to 50 meV left. The size correction (after Kumagai and Oba) uses a static permittivity of 19 to 44 by axis.", "Where Nb has a partly filled d or f shell, its levels are less sure, since its structures and spins come from semilocal functionals, and a hybrid too can misplace such a shell.", "Each charge's spin was chosen at a k-point that splits degenerate levels, and in PBEsol unless another came close there, so a higher one may be the true one. Only the nearest neighbours are listed, so longer bonds may be left out.", "The remaining notes are on the crystal's structure and ground state.", "In a wide-gap oxide of Ti, V, Nb, Ta, Mo or W, the gap in r²SCAN is typically 0 to 15% below the measured edge of absorption, by our tests."], "caution": "Some of these results are doubtful; see the notes after them.", "structure": {"cell": {"a": 4.884, "b": 5.163, "c": 5.021, "beta": 97}, "sites": [["Hf", "2e", 0, 0.2369, 0.25], ["Ti", "2f", 0.5, 0.6971, 0.25], ["O", "4g", 0.2377, 0.0764, 0.5902], ["O", "4g", 0.2544, 0.4355, 0.9944]], "relaxed_in": "r²SCAN", "starting_structure": "a calculated one from the Alexandria database"}, "values": {"host_band_gap_eV": 5.79, "stable_charges": null, "transition_levels": [{"charges": "+1/0", "above_valence_band_eV": 3.63, "below_conduction_band_eV": 2.16}, {"charges": "0/-1", "above_valence_band_eV": null, "below_conduction_band_eV": null}]}, "ground_state": {"method": "r²SCAN", "program": "our DFT code", "energy_above_hull_meV_per_atom": 17, "magnetic_order": "none"}, "notes_on_the_results": {"notes": ["VASP then ran DD-RSH-CAM on three of the defect's structures and on the perfect cell, with the atoms held. Those are the states that were stable in r²SCAN or might become so, with any other spin that lay lowest in PBEsol but that neither of the two could hold, and the hybrid hasn't tested any other charge. The valence-band top is the perfect cell's highest level, moved by r²SCAN's step from its k-point to the true top, and the gap of 5.8 eV is DD-RSH-CAM's by our DFT code. These values leave out spin–orbit coupling, which hardly changes the ground state's gap. DD-RSH-CAM's share of exact exchange falls from 100% at short range to 18% at long range, which is the inverse of the crystal's electronic permittivity, and is half way between at 0.3 Å. Where a band edge is made of d levels whose shell isn't full, DD-RSH-CAM's gap can be far too wide: by 1 to 3 eV in the monoxides from MnO to NiO (Liu et al., 2020, J. Phys.: Condens. Matter 32, 015502). In our tests it is 0.7 eV too wide in TiO₂, whose shell is empty, and in LiCoO₂, whose cobalt has no moment, it is 6.5 eV where HSE06 gives 4.2.", "The study in r²SCAN has these doubts. At a charge of −1, but for the move of the conduction-band bottom to HSE06's, electrons are bound hardly more deeply than in the perfect crystal, if at all, and may lie on the host. So that charge isn't counted. Whether a charge more negative than 0 is stable isn't known, since that turns on an energy that this method can't give. The hybrid ran only on its structures, so a level beside a charge of −1 isn't settled here either.", "As the Fermi level rises through the gap, the defect's charge seems to go from +1 to 0, then −1. (+1/0) lies 3.63 eV above the valence-band top and 2.16 eV below the conduction-band bottom. (0/−1) isn't settled, and came out 5.66 eV above the valence-band top and 0.13 eV below the conduction-band bottom.", "Counting from the valence-band top, the study from r²SCAN's energies, in HSE06's gap of 4.8 eV, has (+1/0) at 3.38 eV; (0/−1) at 4.41 eV. That puts (+1/0) 1.45 eV and (0/−1) 0.42 eV below HSE06's conduction-band bottom. Not all of that study's levels are settled.", "At a charge of +1, it has 8 O at 2.03 to 2.34 Å, where Hf had 8 O at 2.11 to 2.35 Å. At a charge of 0, with one unpaired electron and 94% of the atoms' spin on one Nb, it has 8 O at 2.10 to 2.35 Å, where Hf had 8 O at 2.11 to 2.35 Å. At a charge of −1, it has 8 O at 2.10 to 2.36 Å, where Hf had 8 O at 2.11 to 2.35 Å.", "At a charge of −1, DD-RSH-CAM leaves a force of 0.8 eV/Å, net of any in the perfect cell, on an atom, so that state might gain up to some tenths of an eV by relaxing."]}, "run_times": {"this_property": ["Our DFT code, r²SCAN DFPT permittivity and Born charges with their ground state (12 atoms, 90 k-points, further k-points of its own for the field's response): 8 s on 16 vCPUs (AMD EPYC).", "Our DFT code, RPA@r²SCAN dielectric matrix at one q-point with its ground state (12 atoms, 4 k-points, 1,128 empty bands, 150 eV screening cutoff): 16 s on 16 vCPUs (AMD EPYC).", "Our DFT code, DD-RSH-CAM single point (12 atoms, 40 k-points): 31 s on 16 vCPUs (AMD EPYC).", "Our DFT code, DD-RSH-CAM's screened stand-in single point with band energies (12 atoms, 40 k-points, bands at 5 k-points): 73 s on 16 vCPUs (AMD EPYC).", "Our DFT code, r²SCAN single point (12 atoms, 90 k-points): 10 s on 4 vCPUs (AMD EPYC).", "Our DFT code, HSE06 single point with band energies (12 atoms, 40 k-points, bands at 5 k-points): 46 s on 16 vCPUs (AMD EPYC).", "Our DFT code, r²SCAN single point with band energies (12 atoms, 160 k-points, bands at 4 k-points): 12 s on 4 vCPUs (AMD EPYC).", "Our DFT code, r²SCAN DFPT Γ-point phonons, permittivity and Born charges with their ground state (12 atoms, 90 k-points, further k-points of its own for the field's response): 23 s on 16 vCPUs (AMD EPYC).", "pydefect, finite-size charge corrections, 12 runs: 2 to 3 s each on 4 vCPUs, summing to 30 s.", "Its runs, timed or not, include those on the perfect crystal, and the semilocal search for the defect's structures."]}}